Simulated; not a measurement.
{"series": "On LiF(100), a reagent hands one CH₃ to one Li atom, and leaves with one of the surface's halogen atoms", "what_changes": "the reagent", "about": "These values are gathered from the members' own records, and the series may have further members that aren't given here. A pair of members is compared in the methods that have both. The methods disagree on it if two put it in opposite orders, each by more than any stated margin, and it's otherwise too close to tell if one is within that margin. Signs are counted likewise. A percentage is null where the mean size is within the margin. Agreement between methods doesn't show that they're right.", "quantities": [{"quantity": "the barrier from the lowest earlier minimum on the surface to the saddle, in eV", "methods_and_checks": ["A model of a step in thermal atomic layer etching. Materials and reagents are varied systematically, so this pair needn't be a known or workable etch. A star marks what is bound to the surface. Each gas is the one written molecule, though some would condense or form dimers, as those of Al and Ga do strongly. Plane-wave PAW DFT on slabs in the DFT code, with no zero-point terms. A learned potential proposed the structures, r²SCAN+rVV10 converged them, and any other method is a single point on those. This sort missed our check against the temperatures at which chlorosilanes begin to exchange Cl for F on fluoride powders, which tests only an order. Over 14 cases, the path's highest point over the free reagent in r²SCAN+rVV10 put 16 of 22 like pairs (73%) in the measured order, where the mark was 75% and chance gives 50%. No other reagent or sort of surface was tested. Si(CH₃)₄, which doesn't react, lay above SiCl₄ on 5 of the 5 fluorides that have both values, where the mark was 5 of 6. No single step's measured barrier was found. RPBE has no dispersion term, so can put a state that dispersion binds, as it does a large adsorbed molecule, far too high. The methods' agreement is therefore also counted without it. A search with twice the effort and another seed led DFT to a highest saddle or a product over 0.1 eV lower in 8 of 28 repeated cases (by up to 1.19 eV), and to another sort of outcome in 3. On bare oxides alone, it found a lower one in 4 of 7. "], "members": [{"member": "Al(CH₃)₃", "note": "F* + Al(CH₃)₃ → CH₃* + AlF(CH₃)₂. Al goes to a bridging F that isn't bonded to that Li atom. Once the gas had left, the ligand moved to another atom. The path rises with no saddle."}, {"member": "AlCl(CH₃)₂", "note": "F* + AlCl(CH₃)₂ → CH₃* + AlFCl(CH₃). Al goes to a bridging F of the same Li atom. The path starts after a move of one of the surface's F, whose barrier is unknown. In r²SCAN+rVV10 this path's own products lie 1.0 eV above the saddle. No path was converged up to one of its minima, so a higher saddle may lie there. Its own record lists a doubt.", "r²SCAN+rVV10": 2.08, "HSE06-D3(BJ)": 2.1, "rev-vdW-DF2": 2.14, "RPBE": 2.28, "ωB97M-V": 2.07}, {"member": "AlF(CH₃)₂", "note": "F* + AlF(CH₃)₂ → CH₃* + AlF₂(CH₃). Al goes to a bridging F of the same Li atom. The path rises with no saddle."}, {"member": "B(CH₃)₃", "note": "F* + B(CH₃)₃ → CH₃* + BF(CH₃)₂. B goes to a bridging F that isn't bonded to that Li atom. Once the gas had left, the ligand moved to another atom. No saddle was found on its path, and the barrier is unknown."}, {"member": "Ga(CH₃)₃", "note": "F* + Ga(CH₃)₃ → CH₃* + GaF(CH₃)₂. Ga goes to a bridging F that isn't bonded to that Li atom. Once the gas had left, the ligand moved to another atom. The path rises with no saddle."}, {"member": "In(CH₃)₃", "note": "F* + In(CH₃)₃ → CH₃* + InF(CH₃)₂. In goes to a bridging F that isn't bonded to that Li atom. Once the gas had left, the ligand moved to another atom. The path rises with no saddle."}, {"member": "Si(CH₃)₄", "note": "F* + Si(CH₃)₄ → CH₃* + SiF(CH₃)₃. Si goes to a bridging F of the same Li atom. Its own record lists a doubt.", "r²SCAN+rVV10": 2.96, "HSE06-D3(BJ)": 2.94, "rev-vdW-DF2": 2.93, "RPBE": 3.22, "ωB97M-V": 2.93}, {"member": "Sn(CH₃)₄", "note": "F* + Sn(CH₃)₄ → CH₃* + SnF(CH₃)₃. Sn goes to a bridging F of the same Li atom. A learned potential found a lower route with no saddle. In r²SCAN+rVV10 this path's own products lie 0.1 eV above the saddle. Its own record lists a doubt.", "r²SCAN+rVV10": 2.7, "HSE06-D3(BJ)": 2.85, "rev-vdW-DF2": 2.69, "RPBE": 2.69, "ωB97M-V": 2.83}], "agreement": {"margin": 0.03, "all methods but RPBE": {"on_each_member's_sign": {"agree": 3, "disagree": 0}, "on_each_pair's_order": {"agree": 3, "disagree": 0}}, "all methods": {"on_each_member's_sign": {"agree": 3, "disagree": 0}, "on_each_pair's_order": {"agree": 3, "disagree": 0}}, "HSE06-D3(BJ) against r²SCAN+rVV10": {"on_each_member's_sign": {"agree": 3, "disagree": 0}, "on_each_pair's_order": {"agree": 3, "disagree": 0}, "mean_difference": 0.05, "mean_absolute_difference_as_percent_of_the_mean_size": 2.5, "mean_absolute_difference_in_changes_between_members_as_percent_of_their_mean_size": 19.3}, "rev-vdW-DF2 against r²SCAN+rVV10": {"on_each_member's_sign": {"agree": 3, "disagree": 0}, "on_each_pair's_order": {"agree": 3, "disagree": 0}, "mean_difference": 0.00667, "mean_absolute_difference_as_percent_of_the_mean_size": 1.3, "mean_absolute_difference_in_changes_between_members_as_percent_of_their_mean_size": 10.2}, "ωB97M-V against r²SCAN+rVV10": {"on_each_member's_sign": {"agree": 3, "disagree": 0}, "on_each_pair's_order": {"agree": 3, "disagree": 0}, "mean_difference": 0.03, "mean_absolute_difference_as_percent_of_the_mean_size": 2.2, "mean_absolute_difference_in_changes_between_members_as_percent_of_their_mean_size": 18.2}, "RPBE against r²SCAN+rVV10": {"on_each_member's_sign": {"agree": 3, "disagree": 0}, "on_each_pair's_order": {"agree": 3, "disagree": 0}, "mean_difference": 0.15, "mean_absolute_difference_as_percent_of_the_mean_size": 6.1, "mean_absolute_difference_in_changes_between_members_as_percent_of_their_mean_size": 30.7}}}, {"quantity": "the largest rise on the whole way from the reactants to the products, any desorption included, in eV", "methods_and_checks": ["A model of a step in thermal atomic layer etching. Materials and reagents are varied systematically, so this pair needn't be a known or workable etch. A star marks what is bound to the surface. Each gas is the one written molecule, though some would condense or form dimers, as those of Al and Ga do strongly. Plane-wave PAW DFT on slabs in the DFT code, with no zero-point terms. A learned potential proposed the structures, r²SCAN+rVV10 converged them, and any other method is a single point on those. This sort missed our check against the temperatures at which chlorosilanes begin to exchange Cl for F on fluoride powders, which tests only an order. Over 14 cases, the path's highest point over the free reagent in r²SCAN+rVV10 put 16 of 22 like pairs (73%) in the measured order, where the mark was 75% and chance gives 50%. No other reagent or sort of surface was tested. Si(CH₃)₄, which doesn't react, lay above SiCl₄ on 5 of the 5 fluorides that have both values, where the mark was 5 of 6. No single step's measured barrier was found. RPBE has no dispersion term, so can put a state that dispersion binds, as it does a large adsorbed molecule, far too high. The methods' agreement is therefore also counted without it. A search with twice the effort and another seed led DFT to a highest saddle or a product over 0.1 eV lower in 8 of 28 repeated cases (by up to 1.19 eV), and to another sort of outcome in 3. On bare oxides alone, it found a lower one in 4 of 7. "], "members": [{"member": "Al(CH₃)₃", "note": "F* + Al(CH₃)₃ → CH₃* + AlF(CH₃)₂. Al goes to a bridging F that isn't bonded to that Li atom. Once the gas had left, the ligand moved to another atom. The path was followed only to where the leaving halogen is still bonded to the surface, so a saddle may follow, and the rise may be larger. No saddle was found on its path. Its own record lists a doubt.", "r²SCAN+rVV10": 2.71, "HSE06-D3(BJ)": 2.83, "rev-vdW-DF2": 2.44, "RPBE": 1.73, "ωB97M-V": 2.6}, {"member": "AlCl(CH₃)₂", "note": "F* + AlCl(CH₃)₂ → CH₃* + AlFCl(CH₃). Al goes to a bridging F of the same Li atom. The path starts after a move of one of the surface's F, whose barrier is unknown. In r²SCAN+rVV10 this path's own products lie 1.0 eV above the saddle. No path was converged up to one of its minima, so a higher saddle may lie there. Its own record lists a doubt.", "r²SCAN+rVV10": 3.09, "HSE06-D3(BJ)": 3.24, "rev-vdW-DF2": 2.83, "RPBE": 2.28, "ωB97M-V": 3.0}, {"member": "AlF(CH₃)₂", "note": "F* + AlF(CH₃)₂ → CH₃* + AlF₂(CH₃). Al goes to a bridging F of the same Li atom. The path was followed only to where the leaving halogen is still bonded to the surface, so a saddle may follow, and the rise may be larger. No saddle was found on its path. Its own record lists a doubt.", "r²SCAN+rVV10": 3.23, "HSE06-D3(BJ)": 3.28, "rev-vdW-DF2": 2.92, "RPBE": 2.29, "ωB97M-V": 3.09}, {"member": "B(CH₃)₃", "note": "F* + B(CH₃)₃ → CH₃* + BF(CH₃)₂. B goes to a bridging F that isn't bonded to that Li atom. Once the gas had left, the ligand moved to another atom. No saddle was found on its path, and the barrier is unknown."}, {"member": "Ga(CH₃)₃", "note": "F* + Ga(CH₃)₃ → CH₃* + GaF(CH₃)₂. Ga goes to a bridging F that isn't bonded to that Li atom. Once the gas had left, the ligand moved to another atom. The path was followed only to where the leaving halogen is still bonded to the surface, so a saddle may follow, and the rise may be larger. No saddle was found on its path. Its own record lists a doubt.", "r²SCAN+rVV10": 3.03, "HSE06-D3(BJ)": 3.13, "rev-vdW-DF2": 2.77, "RPBE": 2.26, "ωB97M-V": 2.96}, {"member": "In(CH₃)₃", "note": "F* + In(CH₃)₃ → CH₃* + InF(CH₃)₂. In goes to a bridging F that isn't bonded to that Li atom. Once the gas had left, the ligand moved to another atom. The path was followed only to where the leaving halogen is still bonded to the surface, so a saddle may follow, and the rise may be larger. No saddle was found on its path. Its own record lists a doubt.", "r²SCAN+rVV10": 3.06, "HSE06-D3(BJ)": 3.23, "rev-vdW-DF2": 2.8, "RPBE": 2.27, "ωB97M-V": 3.05}, {"member": "Si(CH₃)₄", "note": "F* + Si(CH₃)₄ → CH₃* + SiF(CH₃)₃. Si goes to a bridging F of the same Li atom. A rearrangement probably hides the desorption's cost, so it may be far too low. Its own record lists a doubt.", "r²SCAN+rVV10": 2.96, "HSE06-D3(BJ)": 2.94, "rev-vdW-DF2": 2.93, "RPBE": 3.42, "ωB97M-V": 2.93}, {"member": "Sn(CH₃)₄", "note": "F* + Sn(CH₃)₄ → CH₃* + SnF(CH₃)₃. Sn goes to a bridging F of the same Li atom. A learned potential found a lower route with no saddle. In r²SCAN+rVV10 this path's own products lie 0.1 eV above the saddle. Its own record lists a doubt.", "r²SCAN+rVV10": 2.84, "HSE06-D3(BJ)": 3.07, "rev-vdW-DF2": 2.75, "RPBE": 2.98, "ωB97M-V": 2.84}], "agreement": {"margin": 0.03, "all methods but RPBE": {"on_each_member's_sign": {"agree": 7, "disagree": 0}, "on_each_pair's_order": {"agree": 13, "disagree": 4, "too_close_to_tell": 4}}, "all methods": {"on_each_member's_sign": {"agree": 7, "disagree": 0}, "on_each_pair's_order": {"agree": 6, "disagree": 9, "too_close_to_tell": 6}}, "HSE06-D3(BJ) against r²SCAN+rVV10": {"on_each_member's_sign": {"agree": 7, "disagree": 0}, "on_each_pair's_order": {"agree": 18, "disagree": 1, "too_close_to_tell": 2}, "mean_difference": 0.114, "mean_absolute_difference_as_percent_of_the_mean_size": 4.0, "mean_absolute_difference_in_changes_between_members_as_percent_of_their_mean_size": 48.1}, "rev-vdW-DF2 against r²SCAN+rVV10": {"on_each_member's_sign": {"agree": 7, "disagree": 0}, "on_each_pair's_order": {"agree": 14, "disagree": 3, "too_close_to_tell": 4}, "mean_difference": -0.211, "mean_absolute_difference_as_percent_of_the_mean_size": 7.1, "mean_absolute_difference_in_changes_between_members_as_percent_of_their_mean_size": 55.6}, "ωB97M-V against r²SCAN+rVV10": {"on_each_member's_sign": {"agree": 7, "disagree": 0}, "on_each_pair's_order": {"agree": 18, "disagree": 0, "too_close_to_tell": 3}, "mean_difference": -0.0643, "mean_absolute_difference_as_percent_of_the_mean_size": 2.2, "mean_absolute_difference_in_changes_between_members_as_percent_of_their_mean_size": 31.5}, "RPBE against r²SCAN+rVV10": {"on_each_member's_sign": {"agree": 7, "disagree": 0}, "on_each_pair's_order": {"agree": 7, "disagree": 8, "too_close_to_tell": 6}, "mean_difference": -0.527, "mean_absolute_difference_as_percent_of_the_mean_size": 23.4, "mean_absolute_difference_in_changes_between_members_as_percent_of_their_mean_size": 301.9}}}, {"quantity": "the saddle's energy from the gas, in eV", "methods_and_checks": ["A model of a step in thermal atomic layer etching. Materials and reagents are varied systematically, so this pair needn't be a known or workable etch. A star marks what is bound to the surface. Each gas is the one written molecule, though some would condense or form dimers, as those of Al and Ga do strongly. Plane-wave PAW DFT on slabs in the DFT code, with no zero-point terms. A learned potential proposed the structures, r²SCAN+rVV10 converged them, and any other method is a single point on those. This sort missed our check against the temperatures at which chlorosilanes begin to exchange Cl for F on fluoride powders, which tests only an order. Over 14 cases, the path's highest point over the free reagent in r²SCAN+rVV10 put 16 of 22 like pairs (73%) in the measured order, where the mark was 75% and chance gives 50%. No other reagent or sort of surface was tested. Si(CH₃)₄, which doesn't react, lay above SiCl₄ on 5 of the 5 fluorides that have both values, where the mark was 5 of 6. No single step's measured barrier was found. RPBE has no dispersion term, so can put a state that dispersion binds, as it does a large adsorbed molecule, far too high. The methods' agreement is therefore also counted without it. A search with twice the effort and another seed led DFT to a highest saddle or a product over 0.1 eV lower in 8 of 28 repeated cases (by up to 1.19 eV), and to another sort of outcome in 3. On bare oxides alone, it found a lower one in 4 of 7. "], "members": [{"member": "Al(CH₃)₃", "note": "F* + Al(CH₃)₃ → CH₃* + AlF(CH₃)₂. Al goes to a bridging F that isn't bonded to that Li atom. Once the gas had left, the ligand moved to another atom. The path rises with no saddle."}, {"member": "AlCl(CH₃)₂", "note": "F* + AlCl(CH₃)₂ → CH₃* + AlFCl(CH₃). Al goes to a bridging F of the same Li atom. The path starts after a move of one of the surface's F, whose barrier is unknown. In r²SCAN+rVV10 this path's own products lie 1.0 eV above the saddle. No path was converged up to one of its minima, so a higher saddle may lie there. Its own record lists a doubt.", "r²SCAN+rVV10": 0.63, "HSE06-D3(BJ)": 0.44, "rev-vdW-DF2": 0.95, "RPBE": 1.82, "ωB97M-V": 0.69}, {"member": "AlF(CH₃)₂", "note": "F* + AlF(CH₃)₂ → CH₃* + AlF₂(CH₃). Al goes to a bridging F of the same Li atom. The path rises with no saddle."}, {"member": "B(CH₃)₃", "note": "F* + B(CH₃)₃ → CH₃* + BF(CH₃)₂. B goes to a bridging F that isn't bonded to that Li atom. Once the gas had left, the ligand moved to another atom. No saddle was found on its path, and the barrier is unknown."}, {"member": "Ga(CH₃)₃", "note": "F* + Ga(CH₃)₃ → CH₃* + GaF(CH₃)₂. Ga goes to a bridging F that isn't bonded to that Li atom. Once the gas had left, the ligand moved to another atom. The path rises with no saddle."}, {"member": "In(CH₃)₃", "note": "F* + In(CH₃)₃ → CH₃* + InF(CH₃)₂. In goes to a bridging F that isn't bonded to that Li atom. Once the gas had left, the ligand moved to another atom. The path rises with no saddle."}, {"member": "Si(CH₃)₄", "note": "F* + Si(CH₃)₄ → CH₃* + SiF(CH₃)₃. Si goes to a bridging F of the same Li atom. Its own record lists a doubt.", "r²SCAN+rVV10": 2.64, "HSE06-D3(BJ)": 2.42, "rev-vdW-DF2": 2.69, "RPBE": 3.42, "ωB97M-V": 2.62}, {"member": "Sn(CH₃)₄", "note": "F* + Sn(CH₃)₄ → CH₃* + SnF(CH₃)₃. Sn goes to a bridging F of the same Li atom. A learned potential found a lower route with no saddle. In r²SCAN+rVV10 this path's own products lie 0.1 eV above the saddle. Its own record lists a doubt.", "r²SCAN+rVV10": 2.32, "HSE06-D3(BJ)": 2.21, "rev-vdW-DF2": 2.4, "RPBE": 2.98, "ωB97M-V": 2.47}], "agreement": {"margin": 0.03, "all methods but RPBE": {"on_each_member's_sign": {"agree": 3, "disagree": 0}, "on_each_pair's_order": {"agree": 3, "disagree": 0}}, "all methods": {"on_each_member's_sign": {"agree": 3, "disagree": 0}, "on_each_pair's_order": {"agree": 3, "disagree": 0}}, "HSE06-D3(BJ) against r²SCAN+rVV10": {"on_each_member's_sign": {"agree": 3, "disagree": 0}, "on_each_pair's_order": {"agree": 3, "disagree": 0}, "mean_difference": -0.173, "mean_absolute_difference_as_percent_of_the_mean_size": 9.3, "mean_absolute_difference_in_changes_between_members_as_percent_of_their_mean_size": 5.5}, "rev-vdW-DF2 against r²SCAN+rVV10": {"on_each_member's_sign": {"agree": 3, "disagree": 0}, "on_each_pair's_order": {"agree": 3, "disagree": 0}, "mean_difference": 0.15, "mean_absolute_difference_as_percent_of_the_mean_size": 8.1, "mean_absolute_difference_in_changes_between_members_as_percent_of_their_mean_size": 13.4}, "ωB97M-V against r²SCAN+rVV10": {"on_each_member's_sign": {"agree": 3, "disagree": 0}, "on_each_pair's_order": {"agree": 3, "disagree": 0}, "mean_difference": 0.0633, "mean_absolute_difference_as_percent_of_the_mean_size": 4.1, "mean_absolute_difference_in_changes_between_members_as_percent_of_their_mean_size": 8.5}, "RPBE against r²SCAN+rVV10": {"on_each_member's_sign": {"agree": 3, "disagree": 0}, "on_each_pair's_order": {"agree": 3, "disagree": 0}, "mean_difference": 0.877, "mean_absolute_difference_as_percent_of_the_mean_size": 47.0, "mean_absolute_difference_in_changes_between_members_as_percent_of_their_mean_size": 26.4}}}, {"quantity": "the adsorption energy, in eV", "methods_and_checks": ["A model of a step in thermal atomic layer etching. Materials and reagents are varied systematically, so this pair needn't be a known or workable etch. A star marks what is bound to the surface. Each gas is the one written molecule, though some would condense or form dimers, as those of Al and Ga do strongly. Plane-wave PAW DFT on slabs in the DFT code, with no zero-point terms. A learned potential proposed the structures, r²SCAN+rVV10 converged them, and any other method is a single point on those. This sort missed our check against the temperatures at which chlorosilanes begin to exchange Cl for F on fluoride powders, which tests only an order. Over 14 cases, the path's highest point over the free reagent in r²SCAN+rVV10 put 16 of 22 like pairs (73%) in the measured order, where the mark was 75% and chance gives 50%. No other reagent or sort of surface was tested. Si(CH₃)₄, which doesn't react, lay above SiCl₄ on 5 of the 5 fluorides that have both values, where the mark was 5 of 6. No single step's measured barrier was found. RPBE has no dispersion term, so can put a state that dispersion binds, as it does a large adsorbed molecule, far too high. The methods' agreement is therefore also counted without it. A search with twice the effort and another seed led DFT to a highest saddle or a product over 0.1 eV lower in 8 of 28 repeated cases (by up to 1.19 eV), and to another sort of outcome in 3. On bare oxides alone, it found a lower one in 4 of 7. "], "members": [{"member": "Al(CH₃)₃", "note": "F* + Al(CH₃)₃ → CH₃* + AlF(CH₃)₂. The gas is bound as an adduct, by its Al to the surface's F. Once the gas had left, the ligand moved to another atom. Its own record lists a doubt.", "r²SCAN+rVV10": -1.23, "HSE06-D3(BJ)": -1.41, "rev-vdW-DF2": -0.97, "RPBE": -0.18, "ωB97M-V": -1.15}, {"member": "AlCl(CH₃)₂", "note": "F* + AlCl(CH₃)₂ → CH₃* + AlFCl(CH₃). The gas is bound as an adduct, by its Al to the surface's F. Its own record lists a doubt.", "r²SCAN+rVV10": -1.45, "HSE06-D3(BJ)": -1.65, "rev-vdW-DF2": -1.19, "RPBE": -0.46, "ωB97M-V": -1.38}, {"member": "AlF(CH₃)₂", "note": "F* + AlF(CH₃)₂ → CH₃* + AlF₂(CH₃). The gas is bound as an adduct, by its Al to the surface's F. Its own record lists a doubt.", "r²SCAN+rVV10": -1.61, "HSE06-D3(BJ)": -1.73, "rev-vdW-DF2": -1.3, "RPBE": -0.6, "ωB97M-V": -1.5}, {"member": "B(CH₃)₃", "note": "F* + B(CH₃)₃ → CH₃* + BF(CH₃)₂. Once the gas had left, the ligand moved to another atom. Its own record lists a doubt.", "r²SCAN+rVV10": -0.44, "HSE06-D3(BJ)": -0.56, "rev-vdW-DF2": -0.31, "RPBE": 0.35, "ωB97M-V": -0.41}, {"member": "Ga(CH₃)₃", "note": "F* + Ga(CH₃)₃ → CH₃* + GaF(CH₃)₂. The gas is bound as an adduct, by its Ga to the surface's F. Once the gas had left, the ligand moved to another atom. Its own record lists a doubt.", "r²SCAN+rVV10": -0.79, "HSE06-D3(BJ)": -0.95, "rev-vdW-DF2": -0.55, "RPBE": 0.25, "ωB97M-V": -0.71}, {"member": "In(CH₃)₃", "note": "F* + In(CH₃)₃ → CH₃* + InF(CH₃)₂. The gas is bound as an adduct, by its In to the surface's F. Once the gas had left, the ligand moved to another atom. Its own record lists a doubt.", "r²SCAN+rVV10": -0.79, "HSE06-D3(BJ)": -0.98, "rev-vdW-DF2": -0.56, "RPBE": 0.24, "ωB97M-V": -0.73}, {"member": "Si(CH₃)₄", "note": "F* + Si(CH₃)₄ → CH₃* + SiF(CH₃)₃. Its own record lists a doubt.", "r²SCAN+rVV10": -0.32, "HSE06-D3(BJ)": -0.51, "rev-vdW-DF2": -0.25, "RPBE": 0.2, "ωB97M-V": -0.31}, {"member": "Sn(CH₃)₄", "note": "F* + Sn(CH₃)₄ → CH₃* + SnF(CH₃)₃. Its own record lists a doubt.", "r²SCAN+rVV10": -0.38, "HSE06-D3(BJ)": -0.64, "rev-vdW-DF2": -0.28, "RPBE": 0.29, "ωB97M-V": -0.36}], "agreement": {"margin": 0.03, "all methods but RPBE": {"on_each_member's_sign": {"agree": 8, "disagree": 0}, "on_each_pair's_order": {"agree": 25, "disagree": 1, "too_close_to_tell": 2}}, "all methods": {"on_each_member's_sign": {"agree": 3, "disagree": 5}, "on_each_pair's_order": {"agree": 22, "disagree": 5, "too_close_to_tell": 1}}, "HSE06-D3(BJ) against r²SCAN+rVV10": {"on_each_member's_sign": {"agree": 8, "disagree": 0}, "on_each_pair's_order": {"agree": 26, "disagree": 1, "too_close_to_tell": 1}, "mean_difference": -0.177, "mean_absolute_difference_as_percent_of_the_mean_size": 20.3, "mean_absolute_difference_in_changes_between_members_as_percent_of_their_mean_size": 8.8}, "rev-vdW-DF2 against r²SCAN+rVV10": {"on_each_member's_sign": {"agree": 8, "disagree": 0}, "on_each_pair's_order": {"agree": 25, "disagree": 0, "too_close_to_tell": 3}, "mean_difference": 0.2, "mean_absolute_difference_as_percent_of_the_mean_size": 22.8, "mean_absolute_difference_in_changes_between_members_as_percent_of_their_mean_size": 17.2}, "ωB97M-V against r²SCAN+rVV10": {"on_each_member's_sign": {"agree": 8, "disagree": 0}, "on_each_pair's_order": {"agree": 27, "disagree": 0, "too_close_to_tell": 1}, "mean_difference": 0.0575, "mean_absolute_difference_as_percent_of_the_mean_size": 6.6, "mean_absolute_difference_in_changes_between_members_as_percent_of_their_mean_size": 6.9}, "RPBE against r²SCAN+rVV10": {"on_each_member's_sign": {"agree": 3, "disagree": 5}, "on_each_pair's_order": {"agree": 22, "disagree": 5, "too_close_to_tell": 1}, "mean_difference": 0.888, "mean_absolute_difference_as_percent_of_the_mean_size": 101.3, "mean_absolute_difference_in_changes_between_members_as_percent_of_their_mean_size": 37.6}}}, {"quantity": "the reaction energy, in eV", "methods_and_checks": ["A model of a step in thermal atomic layer etching. Materials and reagents are varied systematically, so this pair needn't be a known or workable etch. A star marks what is bound to the surface. Each gas is the one written molecule, though some would condense or form dimers, as those of Al and Ga do strongly. Plane-wave PAW DFT on slabs in the DFT code, with no zero-point terms. A learned potential proposed the structures, r²SCAN+rVV10 converged them, and any other method is a single point on those. This sort missed our check against the temperatures at which chlorosilanes begin to exchange Cl for F on fluoride powders, which tests only an order. Over 14 cases, the path's highest point over the free reagent in r²SCAN+rVV10 put 16 of 22 like pairs (73%) in the measured order, where the mark was 75% and chance gives 50%. No other reagent or sort of surface was tested. Si(CH₃)₄, which doesn't react, lay above SiCl₄ on 5 of the 5 fluorides that have both values, where the mark was 5 of 6. No single step's measured barrier was found. RPBE has no dispersion term, so can put a state that dispersion binds, as it does a large adsorbed molecule, far too high. The methods' agreement is therefore also counted without it. A search with twice the effort and another seed led DFT to a highest saddle or a product over 0.1 eV lower in 8 of 28 repeated cases (by up to 1.19 eV), and to another sort of outcome in 3. On bare oxides alone, it found a lower one in 4 of 7. "], "members": [{"member": "Al(CH₃)₃", "note": "F* + Al(CH₃)₃ → CH₃* + AlF(CH₃)₂. Once the gas had left, the ligand moved to another atom. Its own record lists a doubt.", "r²SCAN+rVV10": 1.48, "HSE06-D3(BJ)": 1.42, "rev-vdW-DF2": 1.48, "RPBE": 1.55, "ωB97M-V": 1.45}, {"member": "AlCl(CH₃)₂", "note": "F* + AlCl(CH₃)₂ → CH₃* + AlFCl(CH₃). Its own record lists a doubt.", "r²SCAN+rVV10": 1.64, "HSE06-D3(BJ)": 1.58, "rev-vdW-DF2": 1.64, "RPBE": 1.71, "ωB97M-V": 1.62}, {"member": "AlF(CH₃)₂", "note": "F* + AlF(CH₃)₂ → CH₃* + AlF₂(CH₃). Its own record lists a doubt.", "r²SCAN+rVV10": 1.62, "HSE06-D3(BJ)": 1.55, "rev-vdW-DF2": 1.62, "RPBE": 1.69, "ωB97M-V": 1.59}, {"member": "B(CH₃)₃", "note": "F* + B(CH₃)₃ → CH₃* + BF(CH₃)₂. Once the gas had left, the ligand moved to another atom. Its own record lists a doubt.", "r²SCAN+rVV10": 2.01, "HSE06-D3(BJ)": 1.91, "rev-vdW-DF2": 2.0, "RPBE": 2.03, "ωB97M-V": 1.96}, {"member": "Ga(CH₃)₃", "note": "F* + Ga(CH₃)₃ → CH₃* + GaF(CH₃)₂. Once the gas had left, the ligand moved to another atom. Its own record lists a doubt.", "r²SCAN+rVV10": 2.24, "HSE06-D3(BJ)": 2.18, "rev-vdW-DF2": 2.22, "RPBE": 2.26, "ωB97M-V": 2.24}, {"member": "In(CH₃)₃", "note": "F* + In(CH₃)₃ → CH₃* + InF(CH₃)₂. Once the gas had left, the ligand moved to another atom. Its own record lists a doubt.", "r²SCAN+rVV10": 2.27, "HSE06-D3(BJ)": 2.24, "rev-vdW-DF2": 2.24, "RPBE": 2.27, "ωB97M-V": 2.31}, {"member": "Si(CH₃)₄", "note": "F* + Si(CH₃)₄ → CH₃* + SiF(CH₃)₃. Its own record lists a doubt.", "r²SCAN+rVV10": 1.95, "HSE06-D3(BJ)": 1.9, "rev-vdW-DF2": 1.99, "RPBE": 2.03, "ωB97M-V": 1.93}, {"member": "Sn(CH₃)₄", "note": "F* + Sn(CH₃)₄ → CH₃* + SnF(CH₃)₃. Its own record lists a doubt.", "r²SCAN+rVV10": 2.46, "HSE06-D3(BJ)": 2.43, "rev-vdW-DF2": 2.46, "RPBE": 2.47, "ωB97M-V": 2.48}], "agreement": {"margin": 0.03, "all methods but RPBE": {"on_each_member's_sign": {"agree": 8, "disagree": 0}, "on_each_pair's_order": {"agree": 25, "disagree": 0, "too_close_to_tell": 3}}, "all methods": {"on_each_member's_sign": {"agree": 8, "disagree": 0}, "on_each_pair's_order": {"agree": 25, "disagree": 0, "too_close_to_tell": 3}}, "HSE06-D3(BJ) against r²SCAN+rVV10": {"on_each_member's_sign": {"agree": 8, "disagree": 0}, "on_each_pair's_order": {"agree": 25, "disagree": 0, "too_close_to_tell": 3}, "mean_difference": -0.0575, "mean_absolute_difference_as_percent_of_the_mean_size": 2.9, "mean_absolute_difference_in_changes_between_members_as_percent_of_their_mean_size": 6.0}, "rev-vdW-DF2 against r²SCAN+rVV10": {"on_each_member's_sign": {"agree": 8, "disagree": 0}, "on_each_pair's_order": {"agree": 25, "disagree": 0, "too_close_to_tell": 3}, "mean_difference": -0.0025, "mean_absolute_difference_as_percent_of_the_mean_size": 0.6, "mean_absolute_difference_in_changes_between_members_as_percent_of_their_mean_size": 5.2}, "ωB97M-V against r²SCAN+rVV10": {"on_each_member's_sign": {"agree": 8, "disagree": 0}, "on_each_pair's_order": {"agree": 25, "disagree": 0, "too_close_to_tell": 3}, "mean_difference": -0.0112, "mean_absolute_difference_as_percent_of_the_mean_size": 1.3, "mean_absolute_difference_in_changes_between_members_as_percent_of_their_mean_size": 8.1}, "RPBE against r²SCAN+rVV10": {"on_each_member's_sign": {"agree": 8, "disagree": 0}, "on_each_pair's_order": {"agree": 25, "disagree": 0, "too_close_to_tell": 3}, "mean_difference": 0.0425, "mean_absolute_difference_as_percent_of_the_mean_size": 2.2, "mean_absolute_difference_in_changes_between_members_as_percent_of_their_mean_size": 8.9}}}]}